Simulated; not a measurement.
{"formula": "IrPd2Zn3", "space_group": "P4/mmm", "property": "Bader charges", "method": {"name": "r²SCAN, with Bader's analysis of the density", "program": "our DFT code", "known_error": "In our tests on over 100 crystals, our DFT code's and VASP's mean charges of an element differed by 0.01 e in the median, and by about 0.3 e at most, in perchlorates, where our DFT code's match a calculation with all the electrons."}, "notes": ["Sites are numbered by element in the order of the structure's list, and are given only where an element's atoms differ by 0.05 e or more.", "A Bader charge is not an oxidation state: in a salt it's usually smaller, and in an alloy it also counts how the atoms share the space.", "Our own script averages the atoms' charges, and gives any maximum of the density on a bond between two like atoms of a non-metal or metalloid to those atoms.", "Electrons between the atoms, as in an electride, count as an atom's unless the density has a maximum there.", "The values leave out spin–orbit coupling."], "caution": "The crystal's structure or ground state is in some doubt; see the notes after the results.", "values": {"mean_charges_e": {"Ir": -0.73, "Pd": -0.43, "Zn": 0.53}, "charges_of_unlike_sites_e": {"Zn1": 0.49, "Zn2": 0.55}, "mean_basin_volumes_Å3": {"Ir": 18.0, "Pd": 16.5, "Zn": 10.5}}, "structure": {"cell": {"a": 3.03, "c": 8.991}, "sites": [["Ir", "1a", 0, 0, 0], ["Pd", "2g", 0, 0, 0.334], ["Zn", "1d", 0.5, 0.5, 0.5], ["Zn", "2h", 0.5, 0.5, 0.1616]], "relaxed_in": "r²SCAN", "starting_structure": "a calculated one from the Alexandria database"}, "ground_state": {"method": "r²SCAN", "program": "our DFT code", "energy_above_hull_meV_per_atom": 9, "magnetic_order": "none"}, "notes_on_the_results": {"notes": ["The remaining notes are on the crystal's structure and ground state.", "The crystal lies 9 meV per atom above another structure of this formula, one from our own calculations in space group Cmmm."]}, "run_times": {"this_property": ["Our DFT code, r²SCAN single point with Bader charges (6 atoms, 1,024 k-points): 17 s on 4 vCPUs (AMD EPYC)."]}}